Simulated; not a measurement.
{"material": "amorphous Ba₀.₈Be₀.₂O₁ on GaN", "family": "amorphous insulators on GaN and silicon carbide", "design": {"channel": "GaN", "host": "Ba", "guest": "Be", "share": 0.2, "nitrogen": 0}, "what": "one periodic stack of amorphous Ba₀.₈Be₀.₂O₁ and GaN(0001), with two interfaces", "formula": "Ba40Be10Ga120H18N120O59", "method": "Quenched from the melt with the learned potential PET-MAD, and partly relaxed in r²SCAN with the channel's inner planes held. The barriers use this stack's line-up, HSE06 edges for the channel, and dielectric-dependent PBE0 edges for the vibrating glass. The channel is two mirrored halves, whose backs are capped with hydrogen and face each other across a gap.", "check_against_measurements": {"summary": "Barriers for holes were compared with 18 photoemission values from three groups, mostly of simple oxides on GaN. A change of insulator within one group's values was 0.63 eV off, against 1.03 eV for predicting no change, but among the metal oxides alone it was hardly better than predicting no change. Barriers for electrons failed the same check (1.6 eV off, no better than no change), and oxynitrides, the interface's own dipole and the other properties are unchecked.", "properties": {"barrier for holes": {"bar": "missed, with an error in a change of 0.63 eV, where 0.5 was allowed and predicting no change gives 1.03", "least_change_taken_as_resolved": "0.65 eV"}}, "failed": {"barrier for electrons": "an error in a change of 1.63 eV, against a bar of 0.50 and 1.60 for predicting no change"}}, "known_limit": "Against 12 measured cases on GaN and SiC, ten of this method's conduction edges were within about 0.8 eV, as often high as low. MgO's was about 3 eV too low, and that of an oxide of Al and Ti 1.5 eV too high. So a change in the barrier for electrons between insulators was no better than predicting none.", "caveats": ["By our own rule, a cell is partly crystallised if its cations' strongest Bragg peak is over half a perfect crystal's. Glassy ones have 0.15 to 0.4 of it, and some lie between.", "The hybrid's gaps of these glasses can miss those of real films by about 2 eV either way. Silica's is 9.9 eV against a measured 8.9 (Afanas'ev and Stesmans, 2000), and MgO's barriers on GaN are 2.3 eV for holes and 0.1 for electrons, against a measured 1.2 and 2.8 (Supardan and colleagues, 2019)."], "quench_ps": 13.8, "partly_crystallised": false, "strongest_bragg_peak_of_the_cations": 0.172, "barriers_ev": {"electrons": 0.324, "holes": 0.527}, "r2scan_gap_at_one_k_point_ev": 1.87, "largest_force_left_ev_angstrom": 0.086, "structure_from_learned_potential": {"lattice_angstrom": [[9.567, 5.524, 0.0], [-9.567, 5.524, 0.0], [0.0, 0.0, 53.819]], "sites_fractional": [["Ga", 0.9926, 0.4976, 0.5216], ["Ga", 0.1641, 0.8251, 0.5238], ["Ga", 0.9944, 0.995, 0.5223], ["Ga", 0.1716, 0.3393, 0.5247], ["Ga", 0.3423, 0.6672, 0.5231], ["Ga", 0.3317, 0.1686, 0.5244], ["Ga", 0.5202, 0.5068, 0.5189], ["Ga", 0.6718, 0.8421, 0.5206], ["Ga", 0.4971, 0.9981, 0.5218], ["Ga", 0.6649, 0.3355, 0.5124], ["Ga", 0.8102, 0.6497, 0.5185], ["Ga", 0.8425, 0.1665, 0.5219], ["N", 0.1695, 0.6613, 0.5108], ["N", 0.3293, 0.9994, 0.5111], ["N", 0.1643, 0.1661, 0.5115], ["N", 0.3435, 0.5006, 0.511], ["N", 0.5008, 0.836, 0.509], ["N", 0.4947, 0.3291, 0.508], ["N", 0.6667, 0.6796, 0.5062], ["N", 0.836, 0.0026, 0.5081], ["N", 0.6686, 0.1674, 0.5105], ["N", 0.832, 0.4996, 0.5064], ["N", 0.9919, 0.8219, 0.5113], ["N", 0.0043, 0.3362, 0.5101], ["Ga", 0.1678, 0.6664, 0.4741], ["Ga", 0.3324, 0.0, 0.4742], ["Ga", 0.1662, 0.1671, 0.4745], ["Ga", 0.3335, 0.5, 0.474], ["Ga", 0.4998, 0.8328, 0.4732], ["Ga", 0.496, 0.332, 0.4717], ["Ga", 0.6665, 0.6691, 0.4712], ["Ga", 0.8339, 0.9998, 0.4727], ["Ga", 0.6671, 0.1636, 0.4727], ["Ga", 0.836, 0.502, 0.4708], ["Ga", 0.0, 0.8328, 0.474], ["Ga", 0.0013, 0.3338, 0.4738], ["N", 0.0, 0.5, 0.4612], ["N", 0.1667, 0.8333, 0.4612], ["N", 0.0, 0.0, 0.4612], ["N", 0.1667, 0.3333, 0.4612], ["N", 0.3333, 0.6667, 0.4612], ["N", 0.3333, 0.1667, 0.4612], ["N", 0.5, 0.5, 0.4612], ["N", 0.6667, 0.8333, 0.4612], ["N", 0.5, 0.0, 0.4612], ["N", 0.6667, 0.3333, 0.4612], ["N", 0.8333, 0.6667, 0.4612], ["N", 0.8333, 0.1667, 0.4612], ["Ga", 0.0, 0.5, 0.4248], ["Ga", 0.1667, 0.8333, 0.4248], ["Ga", 0.0, 0.0, 0.4248], ["Ga", 0.1667, 0.3333, 0.4248], ["Ga", 0.3333, 0.6667, 0.4248], ["Ga", 0.3333, 0.1667, 0.4248], ["Ga", 0.5, 0.5, 0.4248], ["Ga", 0.6667, 0.8333, 0.4248], ["Ga", 0.5, 0.0, 0.4248], ["Ga", 0.6667, 0.3333, 0.4248], ["Ga", 0.8333, 0.6667, 0.4248], ["Ga", 0.8333, 0.1667, 0.4248], ["N", 0.1667, 0.6667, 0.4129], ["N", 0.3333, 1.0, 0.4129], ["N", 0.1667, 0.1667, 0.4129], ["N", 0.3333, 0.5, 0.4129], ["N", 0.5, 0.8333, 0.4129], ["N", 0.5, 0.3333, 0.4129], ["N", 0.6667, 0.6667, 0.4129], ["N", 0.8333, 1.0, 0.4129], ["N", 0.6667, 0.1667, 0.4129], ["N", 0.8333, 0.5, 0.4129], ["N", 0.0, 0.8333, 0.4129], ["N", 1.0, 0.3333, 0.4129], ["Ga", 0.1667, 0.6667, 0.3766], ["Ga", 0.3333, 1.0, 0.3766], ["Ga", 0.1667, 0.1667, 0.3766], ["Ga", 0.3333, 0.5, 0.3766], ["Ga", 0.5, 0.8333, 0.3766], ["Ga", 0.5, 0.3333, 0.3766], ["Ga", 0.6667, 0.6667, 0.3766], ["Ga", 0.8333, 1.0, 0.3766], ["Ga", 0.6667, 0.1667, 0.3766], ["Ga", 0.8333, 0.5, 0.3766], ["Ga", 0.0, 0.8333, 0.3766], ["Ga", 1.0, 0.3333, 0.3766], ["N", 0.0, 0.5, 0.3647], ["N", 0.1667, 0.8333, 0.3647], ["N", 0.0, 0.0, 0.3647], ["N", 0.1667, 0.3333, 0.3647], ["N", 0.3333, 0.6667, 0.3647], ["N", 0.3333, 0.1667, 0.3647], ["N", 0.5, 0.5, 0.3647], ["N", 0.6667, 0.8333, 0.3647], ["N", 0.5, 0.0, 0.3647], ["N", 0.6667, 0.3333, 0.3647], ["N", 0.8333, 0.6667, 0.3647], ["N", 0.8333, 0.1667, 0.3647], ["Ga", 0.0, 0.5, 0.3283], ["Ga", 0.1667, 0.8333, 0.3283], ["Ga", 0.0, 0.0, 0.3283], ["Ga", 0.1667, 0.3333, 0.3283], ["Ga", 0.3333, 0.6667, 0.3283], ["Ga", 0.3333, 0.1667, 0.3283], ["Ga", 0.5, 0.5, 0.3283], ["Ga", 0.6667, 0.8333, 0.3283], ["Ga", 0.5, 0.0, 0.3283], ["Ga", 0.6667, 0.3333, 0.3283], ["Ga", 0.8333, 0.6667, 0.3283], ["Ga", 0.8333, 0.1667, 0.3283], ["N", 0.1667, 0.6667, 0.3164], ["N", 0.3333, 1.0, 0.3164], ["N", 0.1667, 0.1667, 0.3164], ["N", 0.3333, 0.5, 0.3164], ["N", 0.5, 0.8333, 0.3164], ["N", 0.5, 0.3333, 0.3164], ["N", 0.6667, 0.6667, 0.3164], ["N", 0.8333, 1.0, 0.3164], ["N", 0.6667, 0.1667, 0.3164], ["N", 0.8333, 0.5, 0.3164], ["N", 0.0, 0.8333, 0.3164], ["N", 1.0, 0.3333, 0.3164], ["H", 0.3333, 1.0, 0.2975], ["H", 0.1667, 0.1667, 0.2975], ["H", 0.3333, 0.5, 0.2975], ["H", 0.5, 0.8333, 0.2975], ["H", 0.6667, 0.6667, 0.2975], ["H", 0.6667, 0.1667, 0.2975], ["H", 0.8333, 0.5, 0.2975], ["H", 0.0, 0.8333, 0.2975], ["H", 1.0, 0.3333, 0.2975], ["Ga", 0.9775, 0.4773, 0.0038], ["Ga", 0.163, 0.831, 0.9975], ["Ga", 0.0039, 0.0068, 0.9975], ["Ga", 0.167, 0.3325, 0.9992], ["Ga", 0.3288, 0.6627, 0.9997], ["Ga", 0.3547, 0.1664, 0.9983], ["Ga", 0.4991, 0.501, 0.9981], ["Ga", 0.6656, 0.854, 0.0002], ["Ga", 0.5119, 0.9989, 0.0019], ["Ga", 0.6834, 0.337, 0.0027], ["Ga", 0.8328, 0.6686, 0.9988], ["Ga", 0.8164, 0.1657, 0.0006], ["N", 0.1549, 0.6557, 0.0098], ["N", 0.3358, 0.9917, 0.0111], ["N", 0.1801, 0.1693, 0.0095], ["N", 0.3324, 0.4979, 0.012], ["N", 0.4906, 0.825, 0.0132], ["N", 0.5126, 0.3415, 0.0109], ["N", 0.6649, 0.6763, 0.009], ["N", 0.8392, 0.0072, 0.0119], ["N", 0.6599, 0.1667, 0.0153], ["N", 0.8332, 0.5094, 0.0147], ["N", 0.0003, 0.8375, 0.0104], ["N", 0.9988, 0.3222, 0.0127], ["Ga", 0.1658, 0.6664, 0.0474], ["Ga", 0.3331, 0.9987, 0.0477], ["Ga", 0.1685, 0.1668, 0.0469], ["Ga", 0.3334, 0.4996, 0.0479], ["Ga", 0.4989, 0.8317, 0.049], ["Ga", 0.5012, 0.3346, 0.0477], ["Ga", 0.6663, 0.6679, 0.0469], ["Ga", 0.835, 0.0008, 0.048], ["Ga", 0.6662, 0.1666, 0.0503], ["Ga", 0.8329, 0.5017, 0.0499], ["Ga", 0.0001, 0.8341, 0.0471], ["Ga", 0.0006, 0.331, 0.0488], ["N", 0.0, 0.5, 0.0602], ["N", 0.1667, 0.8333, 0.0602], ["N", 0.0, 0.0, 0.0602], ["N", 0.1667, 0.3333, 0.0602], ["N", 0.3333, 0.6667, 0.0602], ["N", 0.3333, 0.1667, 0.0602], ["N", 0.5, 0.5, 0.0602], ["N", 0.6667, 0.8333, 0.0602], ["N", 0.5, 0.0, 0.0602], ["N", 0.6667, 0.3333, 0.0602], ["N", 0.8333, 0.6667, 0.0602], ["N", 0.8333, 0.1667, 0.0602], ["Ga", 0.0, 0.5, 0.0965], ["Ga", 0.1667, 0.8333, 0.0965], ["Ga", 0.0, 0.0, 0.0965], ["Ga", 0.1667, 0.3333, 0.0965], ["Ga", 0.3333, 0.6667, 0.0965], ["Ga", 0.3333, 0.1667, 0.0965], ["Ga", 0.5, 0.5, 0.0965], ["Ga", 0.6667, 0.8333, 0.0965], ["Ga", 0.5, 0.0, 0.0965], ["Ga", 0.6667, 0.3333, 0.0965], ["Ga", 0.8333, 0.6667, 0.0965], ["Ga", 0.8333, 0.1667, 0.0965], ["N", 0.1667, 0.6667, 0.1084], ["N", 0.3333, 1.0, 0.1084], ["N", 0.1667, 0.1667, 0.1084], ["N", 0.3333, 0.5, 0.1084], ["N", 0.5, 0.8333, 0.1084], ["N", 0.5, 0.3333, 0.1084], ["N", 0.6667, 0.6667, 0.1084], ["N", 0.8333, 1.0, 0.1084], ["N", 0.6667, 0.1667, 0.1084], ["N", 0.8333, 0.5, 0.1084], ["N", 0.0, 0.8333, 0.1084], ["N", 1.0, 0.3333, 0.1084], ["Ga", 0.1667, 0.6667, 0.1448], ["Ga", 0.3333, 1.0, 0.1448], ["Ga", 0.1667, 0.1667, 0.1448], ["Ga", 0.3333, 0.5, 0.1448], ["Ga", 0.5, 0.8333, 0.1448], ["Ga", 0.5, 0.3333, 0.1448], ["Ga", 0.6667, 0.6667, 0.1448], ["Ga", 0.8333, 1.0, 0.1448], ["Ga", 0.6667, 0.1667, 0.1448], ["Ga", 0.8333, 0.5, 0.1448], ["Ga", 0.0, 0.8333, 0.1448], ["Ga", 1.0, 0.3333, 0.1448], ["N", 0.0, 0.5, 0.1567], ["N", 0.1667, 0.8333, 0.1567], ["N", 0.0, 0.0, 0.1567], ["N", 0.1667, 0.3333, 0.1567], ["N", 0.3333, 0.6667, 0.1567], ["N", 0.3333, 0.1667, 0.1567], ["N", 0.5, 0.5, 0.1567], ["N", 0.6667, 0.8333, 0.1567], ["N", 0.5, 0.0, 0.1567], ["N", 0.6667, 0.3333, 0.1567], ["N", 0.8333, 0.6667, 0.1567], ["N", 0.8333, 0.1667, 0.1567], ["Ga", 0.0, 0.5, 0.193], ["Ga", 0.1667, 0.8333, 0.193], ["Ga", 0.0, 0.0, 0.193], ["Ga", 0.1667, 0.3333, 0.193], ["Ga", 0.3333, 0.6667, 0.193], ["Ga", 0.3333, 0.1667, 0.193], ["Ga", 0.5, 0.5, 0.193], ["Ga", 0.6667, 0.8333, 0.193], ["Ga", 0.5, 0.0, 0.193], ["Ga", 0.6667, 0.3333, 0.193], ["Ga", 0.8333, 0.6667, 0.193], ["Ga", 0.8333, 0.1667, 0.193], ["N", 0.1667, 0.6667, 0.2049], ["N", 0.3333, 1.0, 0.2049], ["N", 0.1667, 0.1667, 0.2049], ["N", 0.3333, 0.5, 0.2049], ["N", 0.5, 0.8333, 0.2049], ["N", 0.5, 0.3333, 0.2049], ["N", 0.6667, 0.6667, 0.2049], ["N", 0.8333, 1.0, 0.2049], ["N", 0.6667, 0.1667, 0.2049], ["N", 0.8333, 0.5, 0.2049], ["N", 0.0, 0.8333, 0.2049], ["N", 1.0, 0.3333, 0.2049], ["H", 0.3333, 1.0, 0.2239], ["H", 0.1667, 0.1667, 0.2239], ["H", 0.3333, 0.5, 0.2239], ["H", 0.5, 0.8333, 0.2239], ["H", 0.6667, 0.6667, 0.2239], ["H", 0.6667, 0.1667, 0.2239], ["H", 0.8333, 0.5, 0.2239], ["H", 0.0, 0.8333, 0.2239], ["H", 1.0, 0.3333, 0.2239], ["Ba", 0.5671, 0.9589, 0.6827], ["Be", 0.9765, 0.1525, 0.8854], ["O", 0.0276, 0.1087, 0.9084], ["Ba", 0.3987, 0.1349, 0.6484], ["O", 0.013, 0.1339, 0.8584], ["O", 0.6713, 0.8591, 0.5555], ["O", 0.0712, 0.9557, 0.6731], ["O", 0.1636, 0.828, 0.9633], ["O", 0.8383, 0.0151, 0.5968], ["O", 0.8879, 0.4455, 0.8717], ["Ba", 0.5099, 0.4108, 0.7306], ["Ba", 0.3321, 0.0001, 0.5843], ["O", 0.3134, 0.8827, 0.6721], ["O", 0.0657, 0.8858, 0.6102], ["Ba", 0.6861, 0.9397, 0.8631], ["O", 0.2084, 0.5364, 0.8275], ["Ba", 0.1779, 0.9216, 0.7096], ["Ba", 0.0791, 0.7651, 0.649], ["O", 0.9316, 0.4876, 0.5535], ["O", 0.3209, 0.1419, 0.8467], ["O", 0.3564, 0.198, 0.558], ["O", 0.6625, 0.5389, 0.545], ["Ba", 0.6733, 0.1695, 0.7725], ["O", 0.5691, 0.177, 0.6117], ["Ba", 0.1151, 0.1641, 0.586], ["Ba", 0.9263, 0.2894, 0.8356], ["O", 0.6546, 0.3828, 0.7651], ["O", 0.0625, 0.6755, 0.9082], ["O", 0.9108, 0.3207, 0.7547], ["Ba", 0.2278, 0.6096, 0.6876], ["O", 0.8409, 0.1463, 0.5555], ["O", 0.8747, 0.8373, 0.7777], ["Ba", 0.5176, 0.7513, 0.7389], ["O", 0.654, 0.0016, 0.977], ["O", 0.0097, 0.6474, 0.6997], ["Ba", 0.8228, 0.8509, 0.6283], ["O", 0.7141, 0.6783, 0.7399], ["O", 0.6652, 0.232, 0.6687], ["Ba", 0.8503, 0.2463, 0.7074], ["O", 0.7874, 0.5883, 0.9066], ["Ba", 0.894, 0.1731, 0.9408], ["O", 0.6428, 0.0246, 0.7297], ["Ba", 0.9594, 0.9419, 0.8203], ["O", 0.4191, 0.1619, 0.9667], ["Ba", 0.6613, 0.6068, 0.7901], ["Ba", 0.2462, 0.2002, 0.941], ["Ba", 0.6546, 0.4161, 0.9416], ["O", 0.6717, 0.7413, 0.8348], ["O", 0.2556, 0.5594, 0.7305], ["Ba", 0.0972, 0.1836, 0.6631], ["Be", 0.3289, 0.5056, 0.9632], ["O", 0.1718, 0.3744, 0.9645], ["Ba", 0.3945, 0.9527, 0.9404], ["Be", 0.6341, 0.326, 0.6854], ["O", 0.8731, 0.3991, 0.9185], ["Ba", 0.5051, 0.1223, 0.8655], ["O", 0.2975, 0.2997, 0.6297], ["O", 0.8286, 0.3377, 0.9784], ["O", 0.1901, 0.375, 0.5582], ["O", 0.5106, 0.9806, 0.556], ["O", 0.8193, 0.0297, 0.6638], ["Ba", 0.7356, 0.4402, 0.6303], ["Ba", 0.9538, 0.8133, 0.9357], ["Ba", 0.8923, 0.5386, 0.7458], ["Be", 0.2033, 0.4013, 0.723], ["Ba", 0.7679, 0.599, 0.8609], ["O", 0.0828, 0.2113, 0.8009], ["O", 0.1541, 0.8059, 0.5575], ["O", 0.4582, 0.6322, 0.781], ["Be", 0.8714, 0.3404, 0.8923], ["Be", 0.8528, 0.8065, 0.7498], ["Ba", 0.4718, 0.4977, 0.579], ["O", 0.4318, 0.8685, 0.8639], ["Ba", 0.0829, 0.5719, 0.9483], ["O", 0.1193, 0.3468, 0.6981], ["Ba", 0.193, 0.4648, 0.7776], ["O", 0.5091, 0.7003, 0.687], ["O", 0.4494, 0.471, 0.9642], ["Ba", 0.711, 0.2622, 0.57], ["O", 0.3404, 0.6509, 0.9653], ["Ba", 0.452, 0.758, 0.8203], ["O", 0.8607, 0.1962, 0.8883], ["O", 0.3591, 0.0908, 0.9089], ["Ba", 0.7854, 0.1666, 0.6274], ["Ba", 0.1555, 0.6789, 0.863], ["O", 0.6908, 0.0875, 0.8264], ["O", 0.9333, 0.4276, 0.6134], ["Ba", 0.1459, 0.9975, 0.8791], ["Ba", 0.4943, 0.5157, 0.6559], ["O", 0.9967, 0.0299, 0.964], ["Be", 0.8193, 0.9989, 0.5667], ["O", 0.9668, 0.9036, 0.7313], ["O", 0.4929, 0.3228, 0.6836], ["Ba", 0.1306, 0.5506, 0.5798], ["O", 0.9984, 0.7825, 0.8497], ["O", 0.649, 0.6033, 0.6135], ["O", 0.7516, 0.4272, 0.7042], ["O", 0.24, 0.3144, 0.7405], ["Ba", 0.9163, 0.7407, 0.5737], ["Ba", 0.2533, 0.3127, 0.8347], ["Be", 0.9075, 0.548, 0.9041], ["Be", 0.8581, 0.5642, 0.6897], ["O", 0.3938, 0.6946, 0.5571], ["O", 0.8083, 0.6163, 0.6673], ["Ba", 0.8079, 0.8181, 0.6938], ["Ba", 0.0085, 0.1223, 0.7575], ["O", 0.8254, 0.6242, 0.966], ["Be", 0.5238, 0.8456, 0.5584], ["O", 0.9531, 0.9725, 0.5556]]}, "structure_after_r2scan": {"lattice_angstrom": [[9.567, 5.524, 0.0], [-9.567, 5.524, 0.0], [0.0, 0.0, 53.819]], "sites_fractional": [["Ga", 0.9932, 0.4985, 0.5213], ["Ga", 0.1638, 0.8256, 0.524], ["Ga", 0.9939, 0.9961, 0.5226], ["Ga", 0.1704, 0.339, 0.525], ["Ga", 0.3417, 0.6678, 0.5231], ["Ga", 0.3309, 0.1695, 0.5243], ["Ga", 0.52, 0.5063, 0.5189], ["Ga", 0.6713, 0.8419, 0.5206], ["Ga", 0.4973, 0.9992, 0.522], ["Ga", 0.6648, 0.3366, 0.5135], ["Ga", 0.811, 0.6502, 0.5189], ["Ga", 0.8415, 0.1668, 0.522], ["N", 0.1698, 0.6624, 0.5107], ["N", 0.3292, 1.0, 0.5112], ["N", 0.1635, 0.1667, 0.5115], ["N", 0.3433, 0.5008, 0.5111], ["N", 0.5008, 0.8365, 0.509], ["N", 0.4946, 0.3293, 0.5079], ["N", 0.6668, 0.6792, 0.5064], ["N", 0.8355, 0.0027, 0.5081], ["N", 0.6683, 0.1683, 0.5105], ["N", 0.8317, 0.5001, 0.5064], ["N", 0.9919, 0.8231, 0.5115], ["N", 0.004, 0.3365, 0.51], ["Ga", 0.1679, 0.6667, 0.4741], ["Ga", 0.3323, 0.0001, 0.4744], ["Ga", 0.1659, 0.1672, 0.4746], ["Ga", 0.3335, 0.5, 0.4741], ["Ga", 0.4998, 0.833, 0.4733], ["Ga", 0.4964, 0.3318, 0.4718], ["Ga", 0.6668, 0.6691, 0.4714], ["Ga", 0.8339, 0.9999, 0.4728], ["Ga", 0.6671, 0.1641, 0.4729], ["Ga", 0.8356, 0.5018, 0.471], ["Ga", 0.9997, 0.8328, 0.4742], ["Ga", 0.0013, 0.3337, 0.4739], ["N", 0.0, 0.5, 0.4612], ["N", 0.1667, 0.8333, 0.4612], ["N", 0.0, 0.0, 0.4612], ["N", 0.1667, 0.3333, 0.4612], ["N", 0.3333, 0.6667, 0.4612], ["N", 0.3333, 0.1667, 0.4612], ["N", 0.5, 0.5, 0.4612], ["N", 0.6667, 0.8333, 0.4612], ["N", 0.5, 0.0, 0.4612], ["N", 0.6667, 0.3333, 0.4612], ["N", 0.8333, 0.6667, 0.4612], ["N", 0.8333, 0.1667, 0.4612], ["Ga", 0.0, 0.5, 0.4248], ["Ga", 0.1667, 0.8333, 0.4248], ["Ga", 0.0, 0.0, 0.4248], ["Ga", 0.1667, 0.3333, 0.4248], ["Ga", 0.3333, 0.6667, 0.4248], ["Ga", 0.3333, 0.1667, 0.4248], ["Ga", 0.5, 0.5, 0.4248], ["Ga", 0.6667, 0.8333, 0.4248], ["Ga", 0.5, 0.0, 0.4248], ["Ga", 0.6667, 0.3333, 0.4248], ["Ga", 0.8333, 0.6667, 0.4248], ["Ga", 0.8333, 0.1667, 0.4248], ["N", 0.1667, 0.6667, 0.4129], ["N", 0.3333, 1.0, 0.4129], ["N", 0.1667, 0.1667, 0.4129], ["N", 0.3333, 0.5, 0.4129], ["N", 0.5, 0.8333, 0.4129], ["N", 0.5, 0.3333, 0.4129], ["N", 0.6667, 0.6667, 0.4129], ["N", 0.8333, 1.0, 0.4129], ["N", 0.6667, 0.1667, 0.4129], ["N", 0.8333, 0.5, 0.4129], ["N", 0.0, 0.8333, 0.4129], ["N", 1.0, 0.3333, 0.4129], ["Ga", 0.1667, 0.6667, 0.3766], ["Ga", 0.3333, 1.0, 0.3766], ["Ga", 0.1667, 0.1667, 0.3766], ["Ga", 0.3333, 0.5, 0.3766], ["Ga", 0.5, 0.8333, 0.3766], ["Ga", 0.5, 0.3333, 0.3766], ["Ga", 0.6667, 0.6667, 0.3766], ["Ga", 0.8333, 1.0, 0.3766], ["Ga", 0.6667, 0.1667, 0.3766], ["Ga", 0.8333, 0.5, 0.3766], ["Ga", 0.0, 0.8333, 0.3766], ["Ga", 1.0, 0.3333, 0.3766], ["N", 0.0, 0.5, 0.3647], ["N", 0.1667, 0.8333, 0.3647], ["N", 0.0, 0.0, 0.3647], ["N", 0.1667, 0.3333, 0.3647], ["N", 0.3333, 0.6667, 0.3647], ["N", 0.3333, 0.1667, 0.3647], ["N", 0.5, 0.5, 0.3647], ["N", 0.6667, 0.8333, 0.3647], ["N", 0.5, 0.0, 0.3647], ["N", 0.6667, 0.3333, 0.3647], ["N", 0.8333, 0.6667, 0.3647], ["N", 0.8333, 0.1667, 0.3647], ["Ga", 0.0, 0.5, 0.3283], ["Ga", 0.1667, 0.8333, 0.3283], ["Ga", 0.0, 0.0, 0.3283], ["Ga", 0.1667, 0.3333, 0.3283], ["Ga", 0.3333, 0.6667, 0.3283], ["Ga", 0.3333, 0.1667, 0.3283], ["Ga", 0.5, 0.5, 0.3283], ["Ga", 0.6667, 0.8333, 0.3283], ["Ga", 0.5, 0.0, 0.3283], ["Ga", 0.6667, 0.3333, 0.3283], ["Ga", 0.8333, 0.6667, 0.3283], ["Ga", 0.8333, 0.1667, 0.3283], ["N", 0.1667, 0.6667, 0.3164], ["N", 0.3333, 1.0, 0.3164], ["N", 0.1667, 0.1667, 0.3164], ["N", 0.3333, 0.5, 0.3164], ["N", 0.5, 0.8333, 0.3164], ["N", 0.5, 0.3333, 0.3164], ["N", 0.6667, 0.6667, 0.3164], ["N", 0.8333, 1.0, 0.3164], ["N", 0.6667, 0.1667, 0.3164], ["N", 0.8333, 0.5, 0.3164], ["N", 0.0, 0.8333, 0.3164], ["N", 1.0, 0.3333, 0.3164], ["H", 0.3333, 1.0, 0.2975], ["H", 0.1667, 0.1667, 0.2975], ["H", 0.3333, 0.5, 0.2975], ["H", 0.5, 0.8333, 0.2975], ["H", 0.6667, 0.6667, 0.2975], ["H", 0.6667, 0.1667, 0.2975], ["H", 0.8333, 0.5, 0.2975], ["H", 0.0, 0.8333, 0.2975], ["H", 1.0, 0.3333, 0.2975], ["Ga", 0.978, 0.4778, 0.004], ["Ga", 0.1629, 0.8314, 0.9974], ["Ga", 0.0025, 0.0049, 0.9976], ["Ga", 0.1667, 0.3321, 0.9993], ["Ga", 0.329, 0.6627, 0.9997], ["Ga", 0.3536, 0.1659, 0.9985], ["Ga", 0.4988, 0.5009, 0.9981], ["Ga", 0.665, 0.853, 0.0], ["Ga", 0.512, 0.9984, 0.0017], ["Ga", 0.6825, 0.3356, 0.0026], ["Ga", 0.8333, 0.6683, 0.9985], ["Ga", 0.8174, 0.1673, 0.0007], ["N", 0.1553, 0.6562, 0.0099], ["N", 0.3362, 0.9915, 0.0111], ["N", 0.1791, 0.1685, 0.0096], ["N", 0.3324, 0.4979, 0.0121], ["N", 0.4911, 0.8249, 0.0133], ["N", 0.5122, 0.3408, 0.0109], ["N", 0.6654, 0.6761, 0.009], ["N", 0.8379, 0.0073, 0.0118], ["N", 0.6598, 0.1655, 0.0154], ["N", 0.8324, 0.5083, 0.0147], ["N", 0.0001, 0.8368, 0.0106], ["N", 0.9995, 0.3229, 0.013], ["Ga", 0.1658, 0.6665, 0.0473], ["Ga", 0.3334, 0.9985, 0.0476], ["Ga", 0.1685, 0.1667, 0.0468], ["Ga", 0.3333, 0.4997, 0.0479], ["Ga", 0.4988, 0.8318, 0.0489], ["Ga", 0.5014, 0.3347, 0.0476], ["Ga", 0.6664, 0.668, 0.0468], ["Ga", 0.8348, 0.0009, 0.048], ["Ga", 0.6659, 0.1664, 0.0503], ["Ga", 0.8328, 0.5018, 0.0498], ["Ga", 0.0, 0.8339, 0.0471], ["Ga", 0.0007, 0.3311, 0.0489], ["N", 0.0, 0.5, 0.0602], ["N", 0.1667, 0.8333, 0.0602], ["N", 0.0, 0.0, 0.0602], ["N", 0.1667, 0.3333, 0.0602], ["N", 0.3333, 0.6667, 0.0602], ["N", 0.3333, 0.1667, 0.0602], ["N", 0.5, 0.5, 0.0602], ["N", 0.6667, 0.8333, 0.0602], ["N", 0.5, 0.0, 0.0602], ["N", 0.6667, 0.3333, 0.0602], ["N", 0.8333, 0.6667, 0.0602], ["N", 0.8333, 0.1667, 0.0602], ["Ga", 0.0, 0.5, 0.0965], ["Ga", 0.1667, 0.8333, 0.0965], ["Ga", 0.0, 0.0, 0.0965], ["Ga", 0.1667, 0.3333, 0.0965], ["Ga", 0.3333, 0.6667, 0.0965], ["Ga", 0.3333, 0.1667, 0.0965], ["Ga", 0.5, 0.5, 0.0965], ["Ga", 0.6667, 0.8333, 0.0965], ["Ga", 0.5, 0.0, 0.0965], ["Ga", 0.6667, 0.3333, 0.0965], ["Ga", 0.8333, 0.6667, 0.0965], ["Ga", 0.8333, 0.1667, 0.0965], ["N", 0.1667, 0.6667, 0.1084], ["N", 0.3333, 1.0, 0.1084], ["N", 0.1667, 0.1667, 0.1084], ["N", 0.3333, 0.5, 0.1084], ["N", 0.5, 0.8333, 0.1084], ["N", 0.5, 0.3333, 0.1084], ["N", 0.6667, 0.6667, 0.1084], ["N", 0.8333, 1.0, 0.1084], ["N", 0.6667, 0.1667, 0.1084], ["N", 0.8333, 0.5, 0.1084], ["N", 0.0, 0.8333, 0.1084], ["N", 1.0, 0.3333, 0.1084], ["Ga", 0.1667, 0.6667, 0.1448], ["Ga", 0.3333, 1.0, 0.1448], ["Ga", 0.1667, 0.1667, 0.1448], ["Ga", 0.3333, 0.5, 0.1448], ["Ga", 0.5, 0.8333, 0.1448], ["Ga", 0.5, 0.3333, 0.1448], ["Ga", 0.6667, 0.6667, 0.1448], ["Ga", 0.8333, 1.0, 0.1448], ["Ga", 0.6667, 0.1667, 0.1448], ["Ga", 0.8333, 0.5, 0.1448], ["Ga", 0.0, 0.8333, 0.1448], ["Ga", 1.0, 0.3333, 0.1448], ["N", 0.0, 0.5, 0.1567], ["N", 0.1667, 0.8333, 0.1567], ["N", 0.0, 0.0, 0.1567], ["N", 0.1667, 0.3333, 0.1567], ["N", 0.3333, 0.6667, 0.1567], ["N", 0.3333, 0.1667, 0.1567], ["N", 0.5, 0.5, 0.1567], ["N", 0.6667, 0.8333, 0.1567], ["N", 0.5, 0.0, 0.1567], ["N", 0.6667, 0.3333, 0.1567], ["N", 0.8333, 0.6667, 0.1567], ["N", 0.8333, 0.1667, 0.1567], ["Ga", 0.0, 0.5, 0.193], ["Ga", 0.1667, 0.8333, 0.193], ["Ga", 0.0, 0.0, 0.193], ["Ga", 0.1667, 0.3333, 0.193], ["Ga", 0.3333, 0.6667, 0.193], ["Ga", 0.3333, 0.1667, 0.193], ["Ga", 0.5, 0.5, 0.193], ["Ga", 0.6667, 0.8333, 0.193], ["Ga", 0.5, 0.0, 0.193], ["Ga", 0.6667, 0.3333, 0.193], ["Ga", 0.8333, 0.6667, 0.193], ["Ga", 0.8333, 0.1667, 0.193], ["N", 0.1667, 0.6667, 0.2049], ["N", 0.3333, 1.0, 0.2049], ["N", 0.1667, 0.1667, 0.2049], ["N", 0.3333, 0.5, 0.2049], ["N", 0.5, 0.8333, 0.2049], ["N", 0.5, 0.3333, 0.2049], ["N", 0.6667, 0.6667, 0.2049], ["N", 0.8333, 1.0, 0.2049], ["N", 0.6667, 0.1667, 0.2049], ["N", 0.8333, 0.5, 0.2049], ["N", 0.0, 0.8333, 0.2049], ["N", 1.0, 0.3333, 0.2049], ["H", 0.3333, 1.0, 0.2239], ["H", 0.1667, 0.1667, 0.2239], ["H", 0.3333, 0.5, 0.2239], ["H", 0.5, 0.8333, 0.2239], ["H", 0.6667, 0.6667, 0.2239], ["H", 0.6667, 0.1667, 0.2239], ["H", 0.8333, 0.5, 0.2239], ["H", 0.0, 0.8333, 0.2239], ["H", 1.0, 0.3333, 0.2239], ["Ba", 0.5592, 0.9619, 0.6842], ["Be", 0.9792, 0.1523, 0.8868], ["O", 0.0126, 0.086, 0.9089], ["Ba", 0.3864, 0.1378, 0.6499], ["O", 0.0437, 0.1678, 0.8609], ["O", 0.6692, 0.8582, 0.5553], ["O", 0.0623, 0.9586, 0.6746], ["O", 0.1641, 0.8285, 0.9633], ["O", 0.8308, 0.0133, 0.5969], ["O", 0.8834, 0.4423, 0.8748], ["Ba", 0.4997, 0.4141, 0.7312], ["Ba", 0.3323, 0.0053, 0.5841], ["O", 0.3069, 0.8894, 0.6737], ["O", 0.0602, 0.8887, 0.6107], ["Ba", 0.6711, 0.9194, 0.8714], ["O", 0.2036, 0.5458, 0.8296], ["Ba", 0.1668, 0.9234, 0.7115], ["Ba", 0.0737, 0.7735, 0.6504], ["O", 0.9342, 0.4917, 0.5531], ["O", 0.3665, 0.196, 0.8508], ["O", 0.3543, 0.2018, 0.5578], ["O", 0.6621, 0.5364, 0.5452], ["Ba", 0.668, 0.1766, 0.7713], ["O", 0.5552, 0.1779, 0.6126], ["Ba", 0.1063, 0.1644, 0.588], ["Ba", 0.9248, 0.2868, 0.838], ["O", 0.6437, 0.3861, 0.7659], ["O", 0.0546, 0.6607, 0.9088], ["O", 0.9025, 0.328, 0.7549], ["Ba", 0.2207, 0.6162, 0.69], ["O", 0.84, 0.1465, 0.5554], ["O", 0.8463, 0.8485, 0.7795], ["Ba", 0.5095, 0.7565, 0.741], ["O", 0.651, 0.9986, 0.9764], ["O", 0.0023, 0.6562, 0.7007], ["Ba", 0.8121, 0.8492, 0.6291], ["O", 0.7027, 0.6791, 0.7414], ["O", 0.6618, 0.2386, 0.6692], ["Ba", 0.8445, 0.2546, 0.7084], ["O", 0.7804, 0.5787, 0.9065], ["Ba", 0.8845, 0.1614, 0.9417], ["O", 0.6362, 0.0321, 0.7309], ["Ba", 0.9101, 0.951, 0.8229], ["O", 0.4167, 0.1613, 0.967], ["Ba", 0.6448, 0.6069, 0.792], ["Ba", 0.2412, 0.1943, 0.9414], ["Ba", 0.6516, 0.4145, 0.9422], ["O", 0.6494, 0.7267, 0.8381], ["O", 0.2467, 0.5695, 0.7328], ["Ba", 0.082, 0.1856, 0.6654], ["Be", 0.3267, 0.504, 0.9634], ["O", 0.1706, 0.3719, 0.9647], ["Ba", 0.3941, 0.951, 0.9412], ["Be", 0.6298, 0.333, 0.6858], ["O", 0.861, 0.3854, 0.9203], ["Ba", 0.5215, 0.1419, 0.8715], ["O", 0.2773, 0.2983, 0.6322], ["O", 0.8284, 0.3352, 0.9786], ["O", 0.1874, 0.3753, 0.5585], ["O", 0.5093, 0.9807, 0.5561], ["O", 0.8054, 0.0231, 0.6642], ["Ba", 0.7214, 0.4408, 0.6304], ["Ba", 0.9538, 0.8107, 0.9336], ["Ba", 0.881, 0.5485, 0.7464], ["Be", 0.1966, 0.4111, 0.7257], ["Ba", 0.7645, 0.5979, 0.861], ["O", 0.0675, 0.2194, 0.803], ["O", 0.153, 0.8064, 0.5576], ["O", 0.4488, 0.6427, 0.7833], ["Be", 0.8669, 0.3315, 0.8944], ["Be", 0.8363, 0.8115, 0.7518], ["Ba", 0.4651, 0.4973, 0.5781], ["O", 0.4303, 0.8764, 0.8687], ["Ba", 0.0739, 0.5664, 0.949], ["O", 0.1147, 0.354, 0.7006], ["Ba", 0.1829, 0.4763, 0.7804], ["O", 0.4983, 0.7034, 0.6888], ["O", 0.4489, 0.4722, 0.9644], ["Ba", 0.7205, 0.2706, 0.5715], ["O", 0.3378, 0.6494, 0.9654], ["Ba", 0.4587, 0.7778, 0.8229], ["O", 0.8571, 0.1885, 0.8899], ["O", 0.3618, 0.0963, 0.9101], ["Ba", 0.7651, 0.1579, 0.6282], ["Ba", 0.154, 0.6865, 0.8644], ["O", 0.7101, 0.0497, 0.8323], ["O", 0.9062, 0.4112, 0.6099], ["Ba", 0.1601, 0.0204, 0.8767], ["Ba", 0.475, 0.5159, 0.6567], ["O", 0.9939, 0.0241, 0.9641], ["Be", 0.8159, 0.9988, 0.5668], ["O", 0.9559, 0.9043, 0.7336], ["O", 0.4885, 0.33, 0.6838], ["Ba", 0.1267, 0.5498, 0.5801], ["O", 0.9918, 0.7992, 0.8507], ["O", 0.6284, 0.6007, 0.6148], ["O", 0.7458, 0.4335, 0.7049], ["O", 0.2352, 0.3265, 0.7435], ["Ba", 0.918, 0.7461, 0.5742], ["Ba", 0.2662, 0.3352, 0.8342], ["Be", 0.8985, 0.5338, 0.9034], ["Be", 0.8528, 0.5687, 0.6901], ["O", 0.3913, 0.6951, 0.557], ["O", 0.8055, 0.6193, 0.6671], ["Ba", 0.7979, 0.8157, 0.6952], ["Ba", 0.0011, 0.1291, 0.7595], ["O", 0.8287, 0.6256, 0.9658], ["Be", 0.5222, 0.846, 0.5582], ["O", 0.9525, 0.975, 0.5559]]}, "definitions": "The barrier for holes is the channel's valence edge less the insulator's, and that for electrons is the insulator's conduction edge less the channel's. By our own rule, the glass's valence edge passes over one filled level for every 20 anions, which in oxides usually puts it 0.2 to 0.7 eV under the highest, and with nitrogen can put it further. Its conduction edge passes over up to as many empty levels that are spread over fewer than ten atoms.", "run_times": ["r²SCAN and HSE06 on the channel's crystal (4 atoms): 11 s on 16 vCPUs (Intel Xeon).", "melt, quench and vibrations of the glass with PET-MAD, 6 runs (100 atoms): 1,616 to 1,736 s each on 4 vCPUs (AMD EPYC).", "r²SCAN relaxation of the glass in the DFT code, 6 runs (100 atoms): 328 to 1,529 s each on 16 vCPUs (AMD EPYC, Intel Xeon).", "levels of the glass in the DFT code, once with HSE06 and twice with dielectric-dependent PBE0, 6 runs (100 atoms): 386 to 642 s each on 16 vCPUs (AMD EPYC, Intel Xeon).", "melt and quench of the insulator on the channel with PET-MAD, 10 runs (277 atoms): 682 to 1,529 s each on 16 vCPUs (AMD EPYC, Intel Xeon).", "r²SCAN relaxation of the stack in the DFT code, 10 runs (367 atoms): 481 to 1,798 s each on 16 vCPUs (AMD EPYC, Intel Xeon)."]}